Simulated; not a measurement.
{"formula": "SrAlSi", "space_group": "P-6m2", "property": "electric field gradients and quadrupole couplings", "method": {"name": "r²SCAN", "program": "dft", "known_error": "In our tests on 74 crystals, 83 quadrupole couplings of various elements lay typically 10% from the measured ones, and within 25% four times in five, though small ones can be far off."}, "notes": ["The gradients are for atoms at rest. Vzz is the tensor's principal value of largest size. A coupling is the size of eQVzz/h, for the isotope's tabulated quadrupole moment Q (Stone, IAEA, INDC(NDS)-0833, 2021). A site's number counts its element's sites in the structure's order.", "The remaining notes are on the crystal's structure and ground state.", "A crystal with this formula and space group has been made, but this one began from another, predicted structure, and needn't have the same arrangement of atoms."], "caution": "Some of these results are doubtful; see the notes after them.", "values": {"sites": {"Sr1": {"Vzz_1e21_V_per_m2": 1.71, "asymmetry": 0.0, "isotope": "87Sr", "quadrupole_coupling_size_MHz": 12.6, "highest_NQR_line_MHz": 2.1}, "Sr2": {"Vzz_1e21_V_per_m2": 0.48, "asymmetry": 0.0, "isotope": "87Sr", "quadrupole_coupling_size_MHz": 3.55, "highest_NQR_line_MHz": 0.592}, "Sr3": {"Vzz_1e21_V_per_m2": 1.48, "asymmetry": 0.0, "isotope": "87Sr", "quadrupole_coupling_size_MHz": 10.9, "highest_NQR_line_MHz": 1.82}, "Al1": {"Vzz_1e21_V_per_m2": 0.82, "asymmetry": 0.0, "Vzz_axis": "along c", "isotope": "27Al", "quadrupole_coupling_size_MHz": 2.92, "highest_NQR_line_MHz": 0.877}, "Al2": {"Vzz_1e21_V_per_m2": 0.54, "asymmetry": 0.0, "Vzz_axis": "along c", "isotope": "27Al", "quadrupole_coupling_size_MHz": 1.91, "highest_NQR_line_MHz": 0.572}, "Al3": {"Vzz_1e21_V_per_m2": 0.62, "asymmetry": 0.0, "Vzz_axis": "along c", "isotope": "27Al", "quadrupole_coupling_size_MHz": 2.21, "highest_NQR_line_MHz": 0.663}, "Si1": {"Vzz_1e21_V_per_m2": 0.13, "asymmetry": 0.0}, "Si2": {"Vzz_1e21_V_per_m2": 0.31, "asymmetry": 0.0}, "Si3": {"Vzz_1e21_V_per_m2": 0.33, "asymmetry": 0.0}}}, "structure": {"cell": {"a": 4.253, "c": 23.871}, "sites": [["Sr", "1a", 0, 0, 0], ["Sr", "2g", 0, 0, 0.2001], ["Sr", "2g", 0, 0, 0.4002], ["Al", "1d", "1/3", "2/3", 0.5], ["Al", "2h", "1/3", "2/3", 0.3028], ["Al", "2i", "2/3", "1/3", 0.0973], ["Si", "1f", "2/3", "1/3", 0.5], ["Si", "2h", "1/3", "2/3", 0.1027], ["Si", "2i", "2/3", "1/3", 0.2975]], "relaxed_in": "r²SCAN", "starting_structure": "a guess, made by putting other elements into another crystal's structure, and relaxing or resizing it with learned potentials"}, "ground_state": {"method": "r²SCAN", "program": "dft", "energy_above_hull_meV_per_atom": 0, "magnetic_order": "none"}, "notes_on_the_results": {"notes": ["At Al3, a coarser mesh of k-points changes the gradient by 6%.", "By Löwdin's projections, Al1's p orbital along the axis of Vzz holds 0.85 electrons, and the two across it 0.69 each on average; Al2's p orbital along the axis of Vzz holds 0.86 electrons, and the two across it 0.69 each on average; Al3's p orbital along the axis of Vzz holds 0.86 electrons, and the two across it 0.69 each on average. These counts move charge from anions to cations, so they compare only between sites with like neighbours, and to about 0.03 electron. In our tests an imbalance of under 0.2 electron followed the gradient poorly.", "At Sr1, Sr2, Sr3, Si1, Si2 and Si3, a coarser mesh of k-points may change the gradient by up to a quarter, or by 0.04 × 10²¹ V/m² where it is small."]}, "run_times": {"this_property": ["r²SCAN single point with electric field gradients, 2 runs (15 atoms): 10 s (432 k-points) and 14 s (675 k-points) on 16 vCPUs (Intel Xeon).", "r²SCAN single point (15 atoms, 432 k-points): 7 s on 16 vCPUs (AMD EPYC).", "Together these used 8.3 vCPU-minutes."]}}